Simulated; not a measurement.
{"formula": "BiZrO4", "space_group": "P-1", "property": "surface energy and band edges", "of": {"face": "(0 1 0)", "termination": "2 O, with Bi at 0.26 Å beneath it as cut"}, "method": {"name": "r²SCAN on a slab, with HSE06 for the band edges that are marked so", "program": "dft", "known_error": "In our tests on ten faces, ionisation energies were on average 0.4 eV off in HSE06 and 0.8 in r²SCAN, and up to 1.1 and 1.7 too low (MgO), and seven faces' affinities 0.3 and 0.4 eV off on average, and up to 0.9 and 1.2; the surface energy is untested."}, "notes": ["The band edges are the crystal's own, and leave out the face's states in the gap.", "The cut breaks 9.6 Bi–O (2.36 to 2.56 Å) and 4.8 Zr–O (2.08 Å) bonds per nm², for the two new faces together.", "The slab is bare and stoichiometric. A learned potential (PET-OMat) chose its cut and starting positions, from which r²SCAN relaxed it, with its middle held. A reconstruction may have been missed.", "The remaining notes are on the crystal's structure and ground state.", "The gap in r²SCAN is typically 20 to 30% too narrow, by our tests."], "caution": "The crystal's structure or ground state is in some doubt; see the notes after the results.", "structure": {"cell": {"a": 5.372, "b": 7.734, "c": 7.728, "alpha": 95.27, "beta": 88.66, "gamma": 94.99}, "sites": [["Bi", "2i", 0.2242, 0.3334, 0.1807], ["Bi", "2i", 0.2492, 0.8669, 0.1423], ["Zr", "2i", 0.2647, 0.3551, 0.6748], ["Zr", "2i", 0.3023, 0.8412, 0.6083], ["O", "2i", -0.0032, 0.0981, 0.2158], ["O", "2i", 0.0595, 0.7931, 0.4032], ["O", "2i", 0.1145, 0.3084, 0.9236], ["O", "2i", 0.1038, 0.5868, 0.6895], ["O", "2i", 0.4447, 0.1005, 0.6409], ["O", "2i", 0.4191, 0.3391, 0.426], ["O", "2i", 0.4048, 0.5802, 0.1799], ["O", "2i", 0.4972, 0.8377, 0.8648]], "relaxed_in": "r²SCAN", "starting_structure": "a calculated one from the Materials Project", "slab": {"atoms": 72, "thickness_A": 23.0, "surface_cell": {"a": 5.37, "b": 7.73, "gamma": 91.3}}}, "values": {"surface_energy_J_per_m2": 0.82, "ionisation_energy_eV": 5.79, "electron_affinity_eV": 4.32, "ionisation_energy_hse06_eV": 6.28, "electron_affinity_hse06_eV": 4.02, "gap_at_face_eV": 1.26, "empty_surface_states_below_conduction_bottom_eV": 0.21, "tensile_surface_stress_averaged_over_directions_N_per_m": 1.0, "outer_atoms_move_out_from_slab_middle_A": {"O": {"least": -0.29, "greatest": -0.1}}}, "ground_state": {"method": "r²SCAN", "program": "dft", "energy_above_hull_meV_per_atom": 44, "magnetic_order": "none"}, "notes_on_the_results": {"notes": ["The values leave out spin–orbit coupling, which takes the crystal's gap from 1.47 to 1.47 eV, and can move both band edges.", "Another cut of this face gives 0.82 J/m².", "The remaining notes are on the crystal's structure and ground state.", "The crystal's relaxation moved far from the starting structure.", "Learned potentials relaxed some other structures of this formula and put them higher, and DFT didn't calculate them, so one may still be lower."]}, "run_times": {"this_property": ["The learned potential PET-OMat, first guess at the structure, which DFT may not use (24 atoms): 19 s on 4 vCPUs (AMD EPYC).", "The learned potential PET-OMat, screening and relaxations of candidate slabs, 3 runs (at most 128 atoms): from 1.8 min (1 face) to 9.7 min (16 faces) on 16 vCPUs, summing to 13 min.", "r²SCAN relaxation in a fixed cell, 2 runs (48 atoms, cell with vacuum): 71 s (6 k-points, 10 steps) and 2.4 min (9 k-points, 9 steps) on 4 vCPUs (Intel Xeon).", "r²SCAN single point, 5 runs: from 13 s (24 atoms, 48 k-points) to 29 s (48 atoms, 12 k-points, cell with vacuum) on 4 vCPUs, summing to 1.9 min.", "r²SCAN relaxation in a fixed cell, 6 runs (cell with vacuum): from 26 s (48 atoms, 9 k-points, 7 steps) to 55 s (72 atoms, 9 k-points, 10 steps) on 16 vCPUs (AMD EPYC), summing to 4.3 min.", "r²SCAN single point (72 atoms, 8 k-points, cell with vacuum): 3 s on one H100 GPU.", "r²SCAN single point (48 atoms, 6 k-points, cell with vacuum): 33 s on 4 vCPUs (Intel Xeon 6975P-C).", "r²SCAN single point, 8 runs (cell with vacuum): from 12 s (48 atoms, 6 k-points) to 30 s (72 atoms, 12 k-points) on 16 vCPUs (AMD EPYC), summing to 2.7 min.", "r²SCAN single point with band energies, 4 runs (72 atoms, cell with vacuum): from 59 s (12 k-points, bands at 29 k-points) to 69 s (8 k-points, bands at 22 k-points) on 16 vCPUs (AMD EPYC), summing to 4.2 min.", "r²SCAN single point with band energies, 2 runs (24 atoms, bands at 1 k-point): 55 s (24 k-points) and 83 s (48 k-points) on 4 vCPUs (AMD EPYC 7R43).", "HSE06 single point with band energies (24 atoms, 48 k-points, bands at 3 k-points): 33 s on 32 vCPUs (AMD EPYC).", "HSE06 single point, 4 runs (48 atoms, 6 k-points, cell with vacuum): 74 to 91 s each on 16 vCPUs (AMD EPYC), summing to 5.5 min.", "Together these used 8.9 vCPU-hours and 3 s of an H100.", "These runs were for 4 cuts of its faces together."]}}